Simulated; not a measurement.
{"formula": "Ru2CrGe", "space_group": "Fm-3m", "property": "magnetic ordering temperature, exchange couplings and magnons", "method": {"name": "r²SCAN linear response, with a classical Monte Carlo", "program": "The DFT code and UppASD 6.0.2"}, "notes": ["These values belong to the calculated collinear order, which may well not be the real one, and another order would have others.", "The spins are turned slightly, with all the electrons free to relax, and the energy is mapped on E = −Σ J e·e over pairs of unit vectors, so a positive J favours parallel spins.", "The model leaves out anisotropy, which can hold a collinear order against a small gain.", "The Curie–Weiss temperature is much rougher than an ordering temperature, and can have the wrong sign where couplings compete.", "A coupling's neighbours are the number of such pairs that an atom of its first site has, on average.", "With the same couplings, quantum spins S would have mean-field and Curie–Weiss temperatures (S + 1)/S times as large as these classical ones.", "The remaining notes are on the crystal's structure and ground state.", "r²SCAN can choose the wrong magnetic order, or give one to a crystal that really has none."], "caution": "Some of these results are doubtful; see the notes after them.", "structure": {"cell": {"a": 5.964}, "sites": [["Ru", "8c", 0.25, 0.25, 0.25], ["Cr", "4a", 0, 0, 0], ["Ge", "4b", 0.5, 0.5, 0.5]], "relaxed_in": "r²SCAN", "starting_structure": "a calculated one from the Materials Project"}, "values": {"neel_temperature_K": null, "mean_field_temperature_K": null, "curie_weiss_temperature_K": -393, "model_keeps_the_order": false, "magnon_bandwidth_meV": null, "mean_spins_with_what_they_induce_μB": {"Cr": 2.08}, "chief_couplings": [{"pair": "Cr–Cr", "distance_Å": 4.22, "neighbours": 12, "spins": "67% opposed", "J_meV": -6.08}, {"pair": "Cr–Cr", "distance_Å": 5.96, "neighbours": 6, "spins": "33% opposed", "J_meV": -3.2}, {"pair": "Cr–Cr", "distance_Å": 7.3, "neighbours": 8, "spins": "opposed", "J_meV": -0.38}, {"pair": "Cr–Cr", "distance_Å": 7.3, "neighbours": 16, "spins": "parallel", "J_meV": -0.22}]}, "measured": ["Measured: Curie-Weiss temperature -193 K (Heusler, magnetic susceptibility)."], "ground_state": {"method": "r²SCAN", "program": "dft", "energy_above_hull_meV_per_atom": 0, "magnetic_order": "antiferromagnetic"}, "notes_on_the_results": {"notes": ["In this calculation it is an insulator, with a gap of 0.15 eV. That is judged on a k-mesh, between whose points so narrow a gap may close.", "All of one atom's couplings add up to: Cr +14.2 meV. In such a sum each counts as positive where it favours this order. The model fades them out between 7 and 14 Å, and each sum is of the faded ones, though the chief couplings are given whole. Pairs that the crystal's symmetry relates have different couplings in this order, which no Heisenberg model on a rigid lattice would give. The couplings are therefore averaged, and then add up to: Cr +16.6 meV. In the model, parallel spins lie 59 meV per spin above this order, with the structure held.", "Cooled in UppASD, the model ends in another collinear order, 0.47 meV per spin below this order. That gain is 5.4% of the cooled state's energy. In that state the Cr–Cr pairs at 4.22 Å that are opposed in this order have a mean cosine of 0.00, and the Cr–Cr pairs at 5.96 Å that are parallel in this order have a mean cosine of −1.00. That is for the averaged couplings. With those that were calculated, a small turn lowers this order's energy.", "In a classical Monte Carlo (UppASD) the cooled state orders at 14 K, against 68 K in mean field. Since that state isn't the collinear order that was calculated, neither of its temperatures is given as a value. Couplings from small turns may not hold so far from the calculated order, so they suggest only that turning some spins would lower it.", "The response is on a k-mesh of 147 points, with a smearing of 0.05 eV. The DFT code warned that this smearing is too wide for a gap on that mesh, so the couplings may be far from those at 0 K.", "For Cr, Mn, Fe and Ni, r²SCAN's couplings are usually too strong (judging by Alaei et al., arXiv:2504.15764). Classical spins order too low, which partly hides that in the temperature.", "The remaining notes are on the crystal's structure and ground state.", "Calculated moments can open a gap as narrow as this crystal's in one that is really a metal, as r²SCAN's do in TaSe₂, though a real gap may also be wider."]}, "run_times": {"this_property": ["r²SCAN single point (16 atoms, 75 k-points, spin-polarised, light settings): 11 s on 4 vCPUs (AMD EPYC).", "r²SCAN single point with exchange couplings (16 atoms, 147 k-points, spin-polarised): 9.2 min on 16 vCPUs (Intel Xeon).", "UppASD, classical Heisenberg Monte Carlo temperature scan with the model's ground state (4 spins and 448 couplings per cell, supercells of some thousands of spins): 2.9 min on 2 vCPUs (AMD EPYC).", "Together these used 2.6 vCPU-hours."]}}